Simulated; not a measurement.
{"defect": "interstitial O", "place": "1.5 Å into the amorphous Al₂O₃ from interface 2, amorphous In₃GaZn₂O₈ over amorphous Al₂O₃", "stack": "amorphous Al₂O₃ on amorphous In₃GaZn₂O₈", "series": ["interstitial O in a stack of amorphous Al₂O₃ on amorphous In₃GaZn₂O₈, by its depth at interface 2, amorphous In₃GaZn₂O₈ over amorphous Al₂O₃"], "model": "The clean cell has 270 atoms and is 11.0 × 11.0 Å in the plane. It repeats 15 Å of amorphous In₃GaZn₂O₈ and 12 Å of amorphous Al₂O₃, with no vacuum. The periodic stack has 15 Å of amorphous In₃GaZn₂O₈ and 12 Å of amorphous Al₂O₃, with two abrupt interfaces and no hydrogen. Both glasses were melted and quenched together, with walls to keep their cations from mixing, on the learned potential NEP89, and then annealed on the learned potential PET-MAD, while a restraint kept the layers from polarising along the normal. This one was chosen from 8 that r²SCAN relaxed, by their energies, gaps, built-in fields and odd coordinations. It was quenched as InGaZnO₄, and In then replaced half of the Ga, evenly in depth and on the sites with more neighbours. r²SCAN aged it by keeping whichever of 882 local disturbances lowered it, and relaxed its atoms and its period at a fixed area. The glass rearranged on that replacement, with atoms moving by up to 2.1 Å, so a site may have other neighbours than in the InGaZnO₄ stack. It is one model of many possible local structures.", "method": "Plane-wave PAW DFT in our DFT code, with waves that fade out about a cutoff of 510 eV and end at 561, the one k-point (¼, ¼, ¼) and 0.01 eV of Gaussian smearing. The meta-GGA r²SCAN and the screened hybrid HSE06 each relaxed all the atoms, at a fixed lattice. The learned potential PET-MAD, which knows no charge, relaxed 76 starts near this site and proposed 32 forms. Rough neutral single points, and then the relaxed states' orbitals, suggested which charges could be stable with the Fermi level between about -0.5 and 3.9 eV on HSE06's scale below. No charge past ±4 was tried, nor past ±2 in a cell that differs from the clean one only by an O atom or an added H. r²SCAN relaxed the likeliest forms, and some that were built by rule, with the charge +2, +1, 0, −1 or −2. In each charge that it held, it also relaxed any new form among the lowest two that another learned potential found from those forms and 32 or more distortions. That search had two rounds, whose starts and forms are counted together, repeats included. The second had more and other distortions, and handed up to twice as many forms to r²SCAN. HSE06 relaxed the lowest of them and further starts, with the charge +2, +1, 0, −1 or −2. Each charge's lowest state was then solved again, in every functional, with a free spin and a search for lower electronic states. A charge counts only if it stays at the defect. Its periodic images are removed by this study's own solution of Komsa and Pasquarello's model, with a Gaussian charge and a fitted dipole between layers of calculated permittivity, lined up at the far atoms. As a check, HSE06 relaxed each state again in a cell of twice the area, without that search. A layer's band edges are calculated apart, in the same functional on a k-mesh, and lined up by the potential at its inner atoms. They are the bulk material's, and lack a thin layer's confinement, though a monolayer's are those of the lone sheet. A crystal's have r²SCAN's shift from spin–orbit coupling, which nothing else has, and a glass's lie in the tails of its bands. No energy has vibrations or temperature.", "known_errors": "Against 10 measured levels of dangling bonds at Si and SiC under SiO₂, HSE06 was 0.58 eV off on average (28% of the gap). That failed our check, as it did no better between like cases than predicting no change. On Si its +1/0 levels were on average 0.31 eV too low (28%), and its 0/−1 levels 0.13 eV too high (12%). On SiC those of a C adatom over a second-layer C, which may not be the measured centre, were 2.01 eV too high (62%). Against 46 measured levels of main-group defects in bulk crystals, placed in the middle of such stacks' channels, HSE06 gave a value for 43, and was 0.13 eV off on average (7% of the gap). That missed our marks, but beat predicting no change between like cases. Against 24 measured levels of transition metals placed likewise, HSE06 was 0.18 eV off on average (13% of the gap). That passed our check. Against 9 measured levels in insulators, which are less surely assigned, HSE06 gave a value for 7, and was 0.54 eV off on average (8% of the insulator's calculated gap), mostly too low. That missed our marks, but beat predicting no change between like cases. Against 36 measured valence offsets at insulators, HSE06 was 0.73 eV off on average (36% of their size), mostly too low. That missed our marks, but beat predicting no change between like cases. HSE06's isotropic hyperfine couplings were a median of 22% from 9 measured ones. That missed our marks, but beat predicting no change between like cases. A 4×4 k-mesh moved r²SCAN's formation energies of seven defects by up to 0.03 eV (about 1%) in a stack on Si that is 12 Å wide, and a Si vacancy's by 0.18 eV (about 5%) in one of 11 Å. The search for forms had one round unless the method says two, and it can miss a lower one, above all in a glass. After one round, a harder search put some charge over 0.1 eV lower in r²SCAN in 18 of 70 random defects, by 0.55 eV on average (19% of those formation energies) and up to 1.3. After two, a third round did so in 8 of 50 others, by 0.47 eV on average (23% of those formation energies) and up to 1.0. A state with fewer than two unpaired electrons had our DFT code's light search for lower electronic states, and its standard one lowered none of 180 such states. In 139 defects, VASP's r²SCAN levels on the same structures differed by 0.02 eV on average (0.8% of the first layer's HSE06 gap).", "notes": ["In HSE06's charge −2 the added atom has displaced one of the stack's own, which leaves O89 as the interstitial. ", "A cell of twice the area moves HSE06's energy of charge +2 by +0.21 eV, so the values aren't converged to better than that.", "The defect may have further levels in its own layer's wider gap, since a charge whose orbital lies in the bands of amorphous In₃GaZn₂O₈ can't be kept on it here.", "A level within about 1 eV of an edge of amorphous Al₂O₃ may be that of a carrier which the glass traps by itself, beside the defect.", "In charge +1 it lies 0.4 Å into the amorphous Al₂O₃ from interface 2, amorphous In₃GaZn₂O₈ over amorphous Al₂O₃.", "In charge −2 it lies 1.0 Å into the amorphous In₃GaZn₂O₈ from interface 2, amorphous In₃GaZn₂O₈ over amorphous Al₂O₃."], "conventions": "Edges, levels and orbitals count from each functional's own valence edge of amorphous In₃GaZn₂O₈, where that layer comes nearest to the defect. A formation energy has the Fermi level there, and exchanges atoms with O₂ molecules. Atoms keep their numbers in the clean stack. The near atoms' places count from the defect's centre, with z across the layers. Each is at its periodic image nearest that, so a bond may cross the cell's edge. An IAO charge is an atom's charge in our DFT code's intrinsic atomic orbitals. A distortion includes any shift of whole layers against each other, which so small a cell can exaggerate.", "band_edges_eV": {"HSE06": {"amorphous In₃GaZn₂O₈": {"valence": 0.0, "conduction": 2.26}, "amorphous Al₂O₃": {"valence": -0.44, "conduction": 5.0}}, "HISS": {"amorphous In₃GaZn₂O₈": {"valence": 0.0, "conduction": 3.19}, "amorphous Al₂O₃": {"valence": -0.53, "conduction": 5.98}}, "TASK": {"amorphous In₃GaZn₂O₈": {"valence": 0.0, "conduction": 2.07}, "amorphous Al₂O₃": {"valence": -0.56, "conduction": 5.56}}, "r²SCAN": {"amorphous In₃GaZn₂O₈": {"valence": 0.0, "conduction": 1.18}, "amorphous Al₂O₃": {"valence": -0.44, "conduction": 3.93}}}, "lowest held charges as the Fermi level rises through the gap of amorphous In₃GaZn₂O₈": {"HSE06": ["+2", "+1", "0", "−2"], "HISS": ["+2", "+1", "0", "−2"], "TASK": ["+1", "0", "−2"], "r²SCAN": ["+1", "0", "−2"]}, "charge_transition_levels": [{"charges": "+2/+1", "eV": {"HSE06": 0.42, "HISS": 0.79, "TASK": -0.68}, "against amorphous In₃GaZn₂O₈": {"in the gap": ["HSE06", "HISS"], "under the valence edge": ["TASK"]}, "in_HSE06": {"both_charges_can_be_the_lowest": true, "mass_weighted_distortion_angstrom_root_u": 8.9, "note": "The two charges differ in their bonds, so the distortion and any relaxation energy include that rebonding, which may have a barrier.", "from the edges of amorphous In₃GaZn₂O₈, eV": {"over_valence": 0.42, "under_conduction": 1.84}, "from the edges of amorphous Al₂O₃, eV": {"over_valence": 0.86, "under_conduction": 4.58}, "eV in a cell of twice the area": 0.28}}, {"charges": "+1/0", "eV": {"HSE06": 0.87, "HISS": 1.35, "TASK": 0.0, "r²SCAN": 0.05}, "against amorphous In₃GaZn₂O₈": {"in the gap": ["HSE06", "HISS", "TASK", "r²SCAN"]}, "in_HSE06": {"both_charges_can_be_the_lowest": true, "mass_weighted_distortion_angstrom_root_u": 19.0, "note": "The two charges differ in their bonds, so the distortion and any relaxation energy include that rebonding, which may have a barrier.", "from the edges of amorphous In₃GaZn₂O₈, eV": {"over_valence": 0.87, "under_conduction": 1.39}, "from the edges of amorphous Al₂O₃, eV": {"over_valence": 1.31, "under_conduction": 4.13}, "at the fixed atoms of charge +1": {"vertical_level_eV": 2.85, "relaxation_energy_eV": 1.98}, "eV in a cell of twice the area": 0.75}}, {"charges": "0/−2", "eV": {"HSE06": 1.32, "HISS": 1.79, "TASK": 0.44, "r²SCAN": 0.44}, "against amorphous In₃GaZn₂O₈": {"in the gap": ["HSE06", "HISS", "TASK", "r²SCAN"]}, "in_HSE06": {"both_charges_can_be_the_lowest": true, "mass_weighted_distortion_angstrom_root_u": 17.6, "note": "The two charges differ in their bonds, so the distortion and any relaxation energy include that rebonding, which may have a barrier.", "from the edges of amorphous In₃GaZn₂O₈, eV": {"over_valence": 1.32, "under_conduction": 0.95}, "from the edges of amorphous Al₂O₃, eV": {"over_valence": 1.75, "under_conduction": 3.68}, "eV in a cell of twice the area": 1.37}}], "U = E(q+1) + E(q−1) − 2E(q), in eV, by q": {"+1": {"HSE06": 0.45, "HISS": 0.56, "TASK": 0.69}}, "charge_states": [{"charge": "+2", "formation_energy_eV": {"HSE06": -0.3, "HISS": -1.21}, "in_HSE06": {"net_spin_moment_mu_B": 0, "atoms": [{"atom": "O271", "bonds_angstrom": {"O123": 1.416, "O69": 1.419}, "bond_angles_degrees": [112.3], "iao_charge": 0.02}, {"atom": "In26", "bonds_angstrom": {"O93": 2.06, "O80": 2.062, "O76": 2.204, "O87": 2.264, "O198": 2.283}, "iao_charge": 1.22, "iao_charge_in_the_clean_stack": 1.22}, {"atom": "O69", "bonds_angstrom": {"O271": 1.419, "Al170": 1.976, "In27": 2.24}, "bond_angles_degrees": [113.3, 121.4, 123.4], "iao_charge": -0.41, "iao_charge_in_the_clean_stack": -0.86}, {"atom": "Zn48", "bonds_angstrom": {"O121": 1.9, "O247": 1.961, "O76": 2.006, "O67": 2.135}, "bond_angles_degrees": [82.3, 92.4, 104.6, 115.1, 120.5, 123.3], "iao_charge": 1.52, "iao_charge_in_the_clean_stack": 1.52}, {"atom": "O93", "bonds_angstrom": {"Al170": 1.838, "In26": 2.06, "In9": 2.155}, "bond_angles_degrees": [96.1, 117.8, 143.2], "iao_charge": -0.86, "iao_charge_in_the_clean_stack": -0.98}, {"atom": "O89", "bonds_angstrom": {"Al160": 1.77, "Ga5": 1.886, "In9": 2.128}, "bond_angles_degrees": [102.8, 117.8, 136.2], "iao_charge": -0.82, "iao_charge_in_the_clean_stack": -0.82}, {"atom": "Al143", "bonds_angstrom": {"O136": 1.829, "O96": 1.845, "O118": 1.851, "O92": 1.892, "O86": 1.943}, "iao_charge": 1.24, "iao_charge_in_the_clean_stack": 1.23}, {"atom": "O123", "bonds_angstrom": {"O271": 1.416, "Al175": 1.918, "Al162": 2.027}, "bond_angles_degrees": [97.9, 120.9, 141.1], "iao_charge": -0.43, "iao_charge_in_the_clean_stack": -0.89}], "new_bonds_angstrom": {"Zn48–O67": 2.13, "O69–O271": 1.42, "O93–Al170": 1.84, "O123–O271": 1.42, "O134–Al171": 2.11, "Al162–O223": 2.15}, "broken_bonds_angstrom": {"In26–O69": 2.81, "Zn48–O93": 3.34, "O89–Al143": 2.68, "O123–Al142": 2.81, "Al165–O222": 2.47, "Al176–O223": 2.47}, "largest_move_of_a_host_atom_angstrom": {"within 5 Å": 1.07, "beyond": 0.41}, "included_correction_for_periodic_images_eV": 0.16, "near_atoms_angstrom": {"O118": [0.3, -1.01, 0.59], "Al191": [0.37, -1.02, -1.19], "O271": [-1.86, 1.62, 0.03], "O73": [1.21, 2.09, -0.56], "In27": [-1.07, -0.68, 2.14], "O255": [0.58, 0.19, -2.46], "O69": [-2.37, 0.52, 0.78], "O235": [-1.09, -1.91, -1.65], "O123": [-1.95, 1.41, -1.36], "Al143": [1.85, -1.97, 0.92], "O86": [1.78, -2.08, -1.02], "O257": [0.11, 0.9, 2.88], "O89": [2.94, 0.48, 1.03], "Al160": [2.78, 1.42, -0.46], "Al175": [-0.84, 1.13, -2.9], "Ga5": [1.97, 1.06, 2.54], "O96": [2.18, -1.22, 2.57], "O269": [-3.6, -0.55, -1.34], "O136": [1.31, -3.71, 1.12], "Al170": [-4.09, -0.36, 0.35], "O198": [-2.67, -0.22, 3.59], "Al162": [-3.74, 1.16, -2.27], "O92": [3.6, -2.67, 0.99], "O80": [-2.45, 3.3, 2.56], "In9": [4.4, -0.82, 1.87], "In26": [-3.7, 1.71, 2.94], "O93": [-4.87, 0.45, 1.81], "O121": [2.79, 1.33, 4.22], "O87": [-3.2, 2.18, 5.1], "Zn48": [4.64, 1.51, 4.6], "O76": [-5.29, 2.99, 3.77], "O247": [-5.3, 0.13, 5.51], "O67": [4.72, 2.8, 6.3]}}, "change of HSE06's formation energy in a cell of twice the area, eV": 0.21}, {"charge": "+1", "formation_energy_eV": {"HSE06": 0.12, "HISS": -0.42, "r²SCAN": 0.84}, "in_HSE06": {"net_spin_moment_mu_B": 1, "atoms": [{"atom": "O271", "bonds_angstrom": {"O69": 1.301, "In26": 2.466}, "bond_angles_degrees": [98.7], "iao_charge": -0.19}, {"atom": "O69", "bonds_angstrom": {"O271": 1.301, "Al170": 1.994, "In27": 2.2}, "bond_angles_degrees": [103.7, 118.3, 128.4], "iao_charge": -0.2, "iao_charge_in_the_clean_stack": -0.86}, {"atom": "In26", "bonds_angstrom": {"O93": 2.076, "O80": 2.097, "O76": 2.182, "O87": 2.258, "O198": 2.416, "O271": 2.466}, "iao_charge": 1.21, "iao_charge_in_the_clean_stack": 1.22}, {"atom": "In33", "bonds_angstrom": {"O237": 2.139, "O127": 2.169, "O243": 2.178, "O247": 2.194, "O75": 2.207}, "iao_charge": 1.14, "iao_charge_in_the_clean_stack": 1.14}, {"atom": "O67", "bonds_angstrom": {"Ga20": 1.952, "Zn48": 2.141, "In34": 2.186, "In21": 2.356}, "bond_angles_degrees": [80.4, 85.3, 92.7, 105.7, 149.8, 169.9], "iao_charge": -0.91, "iao_charge_in_the_clean_stack": -0.84}, {"atom": "Zn48", "bonds_angstrom": {"O121": 1.901, "O247": 1.951, "O76": 2.009, "O67": 2.141}, "bond_angles_degrees": [81.3, 93.9, 104.3, 117.2, 118.1, 123.6], "iao_charge": 1.52, "iao_charge_in_the_clean_stack": 1.52}, {"atom": "O93", "bonds_angstrom": {"Al170": 1.863, "In26": 2.076, "In9": 2.164}, "bond_angles_degrees": [94.7, 121.6, 142.9], "iao_charge": -0.87, "iao_charge_in_the_clean_stack": -0.98}, {"atom": "O89", "bonds_angstrom": {"Al160": 1.777, "Ga5": 1.886, "In9": 2.119}, "bond_angles_degrees": [105.8, 116.1, 136.0], "iao_charge": -0.82, "iao_charge_in_the_clean_stack": -0.82}], "new_bonds_angstrom": {"In26–O271": 2.47, "Zn48–O67": 2.14, "O69–O271": 1.3, "O93–Al170": 1.86, "Al170–O222": 2.25}, "broken_bonds_angstrom": {"In26–O69": 2.96, "In33–O67": 2.8, "Zn48–O93": 3.41, "O89–Al143": 2.72, "Al165–O222": 2.72}, "largest_move_of_a_host_atom_angstrom": {"within 5 Å": 1.13, "beyond": 0.47}, "hirshfeld_spins": {"O271": 0.5, "O69": 0.39}, "hyperfine_couplings_MHz": [{"atom": "O271", "isotope": "O-17", "isotropic": -48.8, "principal_values": [-237.8, 43.8, 47.7]}, {"atom": "O69", "isotope": "O-17", "isotropic": -48.0, "principal_values": [-199.5, 25.7, 29.8]}, {"atom": "In26", "isotope": "In-115", "isotropic": -45.8, "principal_values": [-50.4, -49.9, -37.0]}, {"atom": "O80", "isotope": "O-17", "isotropic": -8.2, "principal_values": [-19.2, -2.8, -2.7]}], "localised_orbitals": [{"eV": 2.4, "spin": "down", "filling": 0.0, "share_on_the_near_atoms": 0.96, "largest_shares": {"O271": 0.45, "O69": 0.37}}], "included_correction_for_periodic_images_eV": 0.02, "near_atoms_angstrom": {"O118": [0.33, -0.99, 0.6], "Al191": [0.35, -0.96, -1.19], "O73": [1.18, 2.05, -0.47], "O69": [-2.28, 0.29, 0.85], "In27": [-0.92, -0.72, 2.25], "O255": [0.51, 0.25, -2.48], "O235": [-1.08, -1.89, -1.67], "O271": [-2.1, 1.55, 1.1], "Al143": [1.87, -1.96, 0.88], "O86": [1.76, -2.04, -1.04], "O257": [0.2, 0.89, 2.94], "Al160": [2.77, 1.42, -0.43], "O89": [3.0, 0.51, 1.07], "O123": [-1.96, 1.94, -1.89], "Al175": [-0.92, 1.14, -3.06], "Ga5": [2.04, 1.12, 2.57], "O269": [-3.33, -0.32, -1.39], "Al170": [-4.09, -0.3, 0.24], "O198": [-2.61, -0.22, 3.6], "In9": [4.46, -0.83, 1.82], "O80": [-2.48, 3.49, 2.67], "In26": [-3.73, 1.82, 2.93], "O93": [-4.8, 0.45, 1.79], "O121": [2.83, 1.35, 4.27], "O87": [-3.2, 2.2, 5.09], "Zn48": [4.68, 1.52, 4.66], "In34": [2.58, 2.58, 6.16], "O76": [-5.31, 3.03, 3.81], "O247": [-5.27, 0.13, 5.54], "O243": [3.15, 0.67, 7.19], "Ga20": [-4.56, 3.45, 5.59], "O67": [4.75, 2.84, 6.34], "O127": [-3.57, 0.52, 7.74], "In33": [5.26, 0.42, 7.66], "O75": [4.27, -1.45, 8.26], "In21": [5.09, 4.02, 8.35], "O237": [-5.46, 1.99, 9.09]}}, "change of HSE06's formation energy in a cell of twice the area, eV": 0.06, "higher_forms_without_the_electronic_search": {"HSE06": [{"eV_higher": 0.04, "net_spin_moment_mu_B": 1, "new_bonds_angstrom": {"In26–O271": 2.48, "Zn48–O67": 2.15, "O69–O271": 1.29, "O93–Al170": 1.88, "Al170–O222": 2.15, "Al170–O271": 2.02}, "broken_bonds_angstrom": {"In26–O69": 3.05, "Zn48–O93": 3.29, "O69–Al170": 2.92, "O89–Al143": 2.63, "Al165–O222": 2.66}}], "r²SCAN": [{"eV_higher": 0.23, "net_spin_moment_mu_B": 1, "new_bonds_angstrom": {"In27–O271": 2.23, "O69–O271": 1.35}, "broken_bonds_angstrom": {"In27–O69": 3.02, "Al165–O222": 2.64}}, {"eV_higher": 0.39, "net_spin_moment_mu_B": 1, "new_bonds_angstrom": {"O69–O271": 1.42, "Al148–O271": 1.91, "Al170–O222": 2.09}, "broken_bonds_angstrom": {"Zn49–O88": 2.55, "O94–Al148": 3.06, "O124–Al155": 2.58, "Al165–O222": 2.81}}]}}, {"charge": "0", "formation_energy_eV": {"HSE06": 0.99, "HISS": 0.93, "r²SCAN": 0.89}, "in_HSE06": {"net_spin_moment_mu_B": 0, "atoms": [{"atom": "O271", "bonds_angstrom": {"O118": 1.47, "Al191": 1.772}, "bond_angles_degrees": [91.8], "iao_charge": -0.48}, {"atom": "In26", "bonds_angstrom": {"O93": 2.078, "O80": 2.098, "O69": 2.131, "O76": 2.229, "O87": 2.319, "O214": 2.373}, "iao_charge": 1.23, "iao_charge_in_the_clean_stack": 1.22}, {"atom": "O198", "bonds_angstrom": {"Zn51": 1.96, "In4": 2.105, "In27": 2.106}, "bond_angles_degrees": [95.1, 121.2, 140.5], "iao_charge": -0.96, "iao_charge_in_the_clean_stack": -0.96}, {"atom": "O118", "bonds_angstrom": {"O271": 1.47, "Al143": 1.91, "In27": 2.147}, "bond_angles_degrees": [100.2, 106.6, 133.8], "iao_charge": -0.46, "iao_charge_in_the_clean_stack": -0.87}, {"atom": "Al191", "bonds_angstrom": {"O255": 1.739, "O235": 1.756, "O86": 1.766, "O271": 1.772}, "bond_angles_degrees": [103.6, 105.4, 106.6, 109.8, 111.8, 118.4], "iao_charge": 1.34, "iao_charge_in_the_clean_stack": 1.36}, {"atom": "Al151", "bonds_angstrom": {"O236": 1.792, "O217": 1.792, "O139": 1.87, "O125": 1.924, "O73": 1.966}, "iao_charge": 1.32, "iao_charge_in_the_clean_stack": 1.32}, {"atom": "O233", "bonds_angstrom": {"Al147": 1.776, "Al141": 1.833, "Al150": 1.856}, "bond_angles_degrees": [101.3, 111.7, 132.1], "iao_charge": -0.88, "iao_charge_in_the_clean_stack": -0.84}], "new_bonds_angstrom": {"In26–O214": 2.37, "O73–Al151": 1.97, "O118–O271": 1.47, "Al191–O271": 1.77}, "broken_bonds_angstrom": {"In26–O198": 3.35, "O118–Al191": 2.34, "Al151–O233": 2.71}, "largest_move_of_a_host_atom_angstrom": {"within 5 Å": 0.63, "beyond": 0.35}, "localised_orbitals": [{"eV": -0.55, "spin": "both", "filling": 1.0, "share_on_the_near_atoms": 0.37, "largest_shares": {"O271": 0.21, "O118": 0.12}}], "included_correction_for_periodic_images_eV": -0.01, "near_atoms_angstrom": {"O271": [0.0, 0.0, 0.0], "O118": [0.05, -1.21, 0.84], "Al191": [0.32, -0.94, -1.47], "O89": [2.6, 0.22, 0.78], "Al143": [1.88, -1.77, 0.86], "O86": [1.69, -1.96, -1.02], "O255": [0.54, 0.24, -2.73], "In27": [-1.36, -0.67, 2.36], "O235": [-1.1, -1.94, -1.75], "O73": [1.26, 2.35, -1.17], "Al160": [2.61, 1.4, -0.56], "O257": [-0.02, 0.82, 2.94], "Ga5": [1.85, 0.87, 2.51], "O69": [-2.97, 0.47, 1.51], "O123": [-1.96, 1.98, -1.92], "Al175": [-0.94, 1.16, -3.11], "O269": [-3.21, -0.29, -1.3], "Al151": [1.1, 3.15, -2.96], "O139": [-0.29, 4.06, -2.09], "O125": [-0.33, 2.49, -4.06], "O217": [2.2, 2.04, -3.83], "O198": [-2.63, -0.95, 4.02], "O80": [-2.55, 3.4, 2.62], "In26": [-3.97, 1.86, 2.78], "Zn51": [-3.83, -2.21, 3.11], "O236": [2.29, 4.47, -2.73], "O214": [-4.63, 3.39, 1.09], "O93": [5.23, 0.87, 2.52], "Al141": [-0.07, -4.9, -3.26], "O87": [-3.3, 2.03, 4.99], "In4": [-3.2, 0.0, 5.81], "O233": [0.7, 5.22, -4.67], "O76": [-5.42, 3.16, 3.87], "Al150": [2.49, -5.34, -4.44], "Al147": [0.27, 5.11, -6.39]}}, "change of HSE06's formation energy in a cell of twice the area, eV": -0.06, "higher_forms_without_the_electronic_search": {"HSE06": [{"eV_higher": 0.08, "net_spin_moment_mu_B": 0, "new_bonds_angstrom": {"In27–O271": 2.17, "O73–Al151": 1.97, "O118–Al170": 1.96, "O118–O252": 1.43, "Al143–O271": 1.89, "Al170–O222": 1.93, "Al191–O271": 1.78}, "broken_bonds_angstrom": {"O97–Al187": 2.82, "O118–Al143": 4.78, "O118–Al191": 3.76, "Al151–O233": 2.74, "Al165–O222": 2.84, "Al170–O252": 2.84}}], "r²SCAN": [{"eV_higher": 0.07, "net_spin_moment_mu_B": 0, "new_bonds_angstrom": {"In27–O271": 2.18, "O73–Al151": 1.98, "O118–Al170": 1.95, "O118–O252": 1.47, "Al143–O271": 1.89, "Al170–O222": 1.92, "Al191–O271": 1.78}, "broken_bonds_angstrom": {"O97–Al187": 2.82, "O118–Al143": 4.77, "O118–Al191": 3.76, "Al151–O233": 2.73, "Al165–O222": 2.85, "Al170–O252": 2.85}}, {"eV_higher": 0.35, "net_spin_moment_mu_B": 0, "new_bonds_angstrom": {"O69–O271": 1.47, "Al148–O271": 1.85, "Al170–O222": 2.08}, "broken_bonds_angstrom": {"Zn49–O88": 2.55, "O94–Al148": 3.16, "O124–Al155": 2.62, "Al165–O222": 2.79}}, {"eV_higher": 0.4, "net_spin_moment_mu_B": 0, "new_bonds_angstrom": {"Ga15–O203": 2.24, "Ga16–O198": 2.27, "In26–O214": 2.35, "O73–Al151": 1.99, "O118–Al173": 2.03, "O118–O271": 1.5, "Al143–O271": 1.97, "Al191–O271": 1.87}, "broken_bonds_angstrom": {"In26–O198": 3.41, "O118–Al143": 2.74, "O118–Al191": 2.61, "O124–Al152": 2.48, "Al151–O233": 2.64}}, {"eV_higher": 0.46, "net_spin_moment_mu_B": 0, "new_bonds_angstrom": {"O73–Al151": 1.94, "O86–Al185": 2.29, "O89–O271": 1.52, "O139–Al141": 2.18, "Al143–O271": 2.0, "Al160–O271": 1.85}, "broken_bonds_angstrom": {"O89–Al143": 2.91, "Al151–O233": 2.63}}]}}, {"charge": "−2", "formation_energy_eV": {"HSE06": 3.63, "HISS": 4.52, "r²SCAN": 1.78}, "in_HSE06": {"net_spin_moment_mu_B": 0, "atoms": [{"atom": "O271", "bonds_angstrom": {"Al160": 1.74, "Ga5": 1.966, "Al143": 1.99}, "bond_angles_degrees": [99.5, 111.1, 149.1], "iao_charge": -0.86}, {"atom": "Ga5", "bonds_angstrom": {"O89": 1.832, "O257": 1.899, "O271": 1.966, "O135": 1.987, "O96": 2.108}, "iao_charge": 1.07, "iao_charge_in_the_clean_stack": 1.07}, {"atom": "O121", "bonds_angstrom": {"Zn48": 1.953, "Zn58": 1.974, "In34": 2.017}, "bond_angles_degrees": [98.4, 101.3, 153.1], "iao_charge": -1.11, "iao_charge_in_the_clean_stack": -0.97}, {"atom": "In26", "bonds_angstrom": {"O93": 2.034, "O80": 2.083, "O69": 2.247, "O76": 2.273, "O87": 2.299, "O214": 2.492}, "iao_charge": 1.22, "iao_charge_in_the_clean_stack": 1.22}, {"atom": "O198", "bonds_angstrom": {"Zn51": 1.933, "In4": 2.098, "In27": 2.248, "Ga16": 2.25}, "bond_angles_degrees": [93.8, 95.8, 97.2, 98.2, 115.8, 143.6], "iao_charge": -0.95, "iao_charge_in_the_clean_stack": -0.96}, {"atom": "Zn48", "bonds_angstrom": {"O89": 1.918, "O121": 1.953, "O247": 2.077, "O76": 2.094}, "bond_angles_degrees": [85.8, 98.1, 101.3, 121.2, 124.0, 125.4], "iao_charge": 1.52, "iao_charge_in_the_clean_stack": 1.52}, {"atom": "O93", "bonds_angstrom": {"Al170": 1.845, "In26": 2.034, "In9": 2.091}, "bond_angles_degrees": [106.5, 106.6, 144.2], "iao_charge": -0.89, "iao_charge_in_the_clean_stack": -0.98}, {"atom": "O89", "bonds_angstrom": {"Ga5": 1.832, "Zn48": 1.918, "In9": 2.042}, "bond_angles_degrees": [103.4, 110.6, 116.3], "iao_charge": -0.95, "iao_charge_in_the_clean_stack": -0.82}], "new_bonds_angstrom": {"Ga5–O271": 1.97, "Ga16–O198": 2.25, "Zn48–O89": 1.92, "Zn58–O121": 1.97, "O73–Al151": 1.9, "O93–Al170": 1.85, "O139–Al141": 2.12, "Al143–O271": 1.99, "Al160–O271": 1.74}, "broken_bonds_angstrom": {"Ga5–O121": 2.61, "In26–O198": 3.15, "Zn48–O93": 3.24, "O89–Al143": 3.78, "O89–Al160": 3.45, "Al151–O233": 2.63}, "largest_move_of_a_host_atom_angstrom": {"within 5 Å": 2.04, "beyond": 0.56}, "included_correction_for_periodic_images_eV": 0.17, "near_atoms_angstrom": {"O118": [0.03, -1.23, 0.56], "Al191": [0.24, -1.08, -1.2], "O271": [2.21, 0.17, 0.45], "O255": [0.48, 0.17, -2.41], "In27": [-1.13, -0.65, 2.21], "Al143": [1.82, -1.75, 0.81], "O69": [-2.45, 0.68, 1.33], "O235": [-1.2, -1.95, -1.73], "O86": [1.65, -2.16, -1.08], "O73": [1.19, 2.42, -1.26], "Al160": [2.54, 1.43, -0.69], "O257": [0.16, 0.86, 2.93], "Ga5": [1.93, 0.9, 2.26], "Al175": [-0.93, 1.12, -2.95], "O123": [-1.95, 2.04, -1.85], "O269": [-3.24, -0.2, -1.21], "O96": [2.11, -1.18, 2.54], "O135": [1.53, 2.78, 1.74], "Al170": [-3.79, -0.36, 0.52], "O89": [3.74, 1.02, 2.51], "O198": [-2.51, -0.85, 3.97], "In9": [4.42, -0.82, 1.93], "In26": [-3.76, 1.78, 2.78], "O80": [-2.55, 3.46, 2.58], "Zn58": [0.59, 0.91, 4.92], "O93": [-4.74, 0.17, 2.02], "Zn51": [-3.87, -1.87, 3.03], "O121": [2.43, 1.61, 4.72], "Ga16": [-1.56, -2.68, 4.87], "O214": [-4.66, 3.36, 1.07], "Zn48": [4.32, 1.42, 4.3], "O87": [-3.22, 2.08, 4.99], "In4": [-3.13, 0.06, 5.75], "O76": [-5.37, 2.99, 3.83], "In34": [2.61, 2.75, 6.37], "O247": [-5.44, 0.19, 5.42]}}, "change of HSE06's formation energy in a cell of twice the area, eV": 0.05, "higher_forms_without_the_electronic_search": {"r²SCAN": [{"eV_higher": 0.35, "net_spin_moment_mu_B": 0, "new_bonds_angstrom": {"O73–Al151": 1.89, "O86–Al185": 2.16, "O118–Al173": 1.99, "O139–Al141": 2.17, "Al143–O271": 1.94, "Al160–O271": 1.81, "Al191–O271": 1.79}, "broken_bonds_angstrom": {"O89–Al143": 3.15, "O124–Al152": 2.5, "Al151–O233": 2.77}}, {"eV_higher": 0.48, "net_spin_moment_mu_B": 0, "new_bonds_angstrom": {"Ga5–O271": 1.92, "Zn58–O121": 2.08, "O73–Al151": 1.83, "O118–Al173": 1.99, "O139–Al141": 2.18, "Al160–O271": 1.87, "Al191–O271": 1.78}, "broken_bonds_angstrom": {"Ga5–O121": 2.89, "O89–Al143": 3.09, "O124–Al152": 2.63, "Al151–O233": 2.66}}, {"eV_higher": 0.65, "net_spin_moment_mu_B": 0, "new_bonds_angstrom": {"Ga16–O198": 2.19, "O86–Al185": 2.04, "O118–Al173": 1.99, "Al143–O271": 1.83, "Al160–O271": 1.81, "Al191–O271": 1.79}, "broken_bonds_angstrom": {"In26–O198": 3.3, "O89–Al143": 3.23, "O124–Al152": 2.51}}]}}], "to_add_to_HSE06's_formation_energies_eV": {"with O from amorphous Al₂O₃ that is in equilibrium with the element Al": 5.0}, "charges_tried_and_not_held": {"HSE06": {"−1": "the charge or a change of bonds went elsewhere in the stack"}, "r²SCAN": {"+2": "a hole lay in the stack's own filled states, wholly or in part", "−1": "the charge or a change of bonds went elsewhere in the stack"}}, "agreement_of_the_functionals": {"formation_energies_of_one_sign": "3 of 4"}, "run_times": ["r²SCAN relaxation in our DFT code, 28 runs (270 to 271 atoms): 64 to 1,666 s each on 16 vCPUs (AMD EPYC, AMD EPYC 9755, Intel Xeon, Intel Xeon 6975P-C).", "search of the defect's forms with the learned potential PET-MAD, 2 runs (271 atoms): 549 to 587 s each on 16 vCPUs (AMD EPYC).", "r²SCAN single point with a search for lower states in our DFT code, 4 runs (270 to 271 atoms): 129 to 240 s each on 16 vCPUs (AMD EPYC, Intel Xeon).", "r²SCAN rough single points on the proposed forms in our DFT code, 8 runs (271 atoms): 102 to 283 s each on 16 vCPUs (AMD EPYC, AMD EPYC 9755, Intel Xeon, Intel Xeon 6975P-C).", "relaxations with a learned potential, and not DFT, 6 runs (271 atoms): 12 to 16 s each on one shared H100.", "HSE06 relaxation in our DFT code, 2 runs (270 to 540 atoms): 25 to 32 s each on one H200.", "HSE06 single point with a search for lower states in our DFT code, 6 runs (270 to 271 atoms): 598 to 2,741 s each on 32 vCPUs (AMD EPYC, Intel Xeon).", "HSE06 relaxation in our DFT code, 4 runs (271 atoms): 622 to 4,952 s each on 32 vCPUs (AMD EPYC, AMD EPYC 9755, Intel Xeon).", "HSE06 relaxation in our DFT code, 4 runs (271 atoms): 685 to 1,872 s each on 16 vCPUs (AMD EPYC, Intel Xeon).", "HISS single point with a search for lower states in our DFT code, 5 runs (270 to 271 atoms): 869 to 4,042 s each on 32 vCPUs (AMD EPYC, Intel Xeon).", "TASK single point with a search for lower states in our DFT code, 5 runs (270 to 271 atoms): 136 to 325 s each on 16 vCPUs (AMD EPYC, Intel Xeon).", "HSE06 relaxation in our DFT code, 4 runs (541 atoms): 47 to 153 s each on one H100."]}